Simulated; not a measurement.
{"formula": "Ca4PS2Br", "space_group": "P2/m", "property": "relaxed structure and formation energy", "method": {"name": "r²SCAN", "program": "dft", "known_error": "On compounds other than oxides and halides in our tests, it missed measured formation enthalpies by 0.06 eV per atom and volumes by 1.6% on average. Its competing phases and elements may have used any of our builds. Put on one zero, their energies agreed within 0.13 meV per atom in nine of ten, but about one magnetic run in fifty ended in another state."}, "notes": ["A learned potential took the relaxation's first steps, and DFT finished it. No distortion of lower symmetry was looked for, except any that an order of spins or orbitals brings, so the crystal may be unstable against one.", "The hull is built from a list of measured and predicted phases of these elements, in the same method. Most of those were relaxed by a learned potential and then loosely by DFT, which in a few left the potential's cell as it was.", "A label such as Ca1 counts that element's sites, in the structure's order.", "Our list of phases has no other structure of this formula, so none was compared."], "structure": {"cell": {"a": 7.096, "b": 4.126, "c": 7.112, "beta": 108.69}, "sites": [["Ca", "2m", 0.2667, 0, 0.7761], ["Ca", "2n", 0.2502, 0.5, 0.2339], ["P", "1a", 0, 0, 0], ["S", "1e", 0.5, 0.5, 0], ["S", "1g", 0.5, 0, 0.5], ["Br", "1f", 0, 0.5, 0.5]], "relaxed_in": "r²SCAN", "before_relaxation": {"source": "a calculated one from the Alexandria database", "space_group": "P2/m", "cell": {"a": 7.12, "b": 4.14, "c": 7.144, "beta": 108.64}, "sites": [["Ca", "2m", 0.2669, 0, 0.777], ["Ca", "2n", 0.2504, 0.5, 0.2337], ["P", "1a", 0, 0, 0], ["S", "1e", 0.5, 0.5, 0], ["S", "1g", 0.5, 0, 0.5], ["Br", "1f", 0, 0.5, 0.5]]}}, "values": {"formation_energy_eV_per_atom": -2.088, "energy_above_hull_meV_per_atom": 45, "cohesive_energy_eV_per_atom": 4.46, "band_gap_eV": 1.03, "gap_is_direct": true, "least_direct_gap_eV": 1.03, "density_g_per_cm3": 2.82, "volume_Å3_per_atom": 24.66, "magnetic_order": "none", "dimensions_of_bonding": 3, "is_polar": false, "nearest_neighbours_Å": {"Ca–S": 2.79, "Ca–P": 2.84, "Ca–Br": 2.98}, "neighbours": {"Ca1": "3 S (2 at 2.80 and 1 at 2.95 Å), 1 P at 2.84 Å and 2 Br at 3.05 Å [CaS₃PBr₂ octahedron, angles 85 to 95°]", "Ca2": "3 S (1 at 2.79 and 2 at 2.97 Å), 2 P at 2.88 Å and 1 Br at 2.98 Å [CaS₃P₂Br octahedron]", "P": "6 Ca (2 at 2.84 and 4 at 2.88 Å)", "S1": "6 Ca (2 at 2.79 and 4 at 2.80 Å)", "S2": "6 Ca (2 at 2.95 and 4 at 2.97 Å)", "Br": "6 Ca (2 at 2.98 and 4 at 3.05 Å)"}, "shortest_distances_of_other_pairs_Å": {"Ca–Ca": 3.79}, "lowest_mixture_of_other_formulas": [{"formula": "CaS", "space_group": "Fm-3m", "share_of_atoms": 0.5, "formation_energy_eV_per_atom": -2.461, "structure_is_from": "the Materials Project"}, {"formula": "Ca2PBr", "space_group": "R-3m", "share_of_atoms": 0.5, "formation_energy_eV_per_atom": -1.804, "structure_is_by_analogy": true}], "energy_above_that_mixture_meV_per_atom": 45}, "notes_on_the_results": {"notes": ["Through its 1 P, 3 S and 2 Br, Ca1 shares edges with 12 Ca, and corners with 6 Ca (Ca–S/P/Br–Ca 180°). Through its 2 P, 3 S and 1 Br, Ca2 shares edges with 12 Ca, and corners with 6 Ca (Ca–S/P/Br–Ca 180°).", "The formation energy is relative to fcc Ca, black P (measured enthalpies usually start from red P or else from white P, which lies higher), orthorhombic S₈ and solid Br₂.", "No moments survive from a start with parallel spins.", "The band gap is direct, at Γ.", "At its size, the gap in r²SCAN is typically 20 to 40% too narrow, by our tests, and can be under half the real one."]}, "run_times": {"relaxation_and_ground_state": ["The learned potential PET-MAD, first guess at the structure, which DFT may not use (8 atoms): 13 s on 4 vCPUs (AMD EPYC).", "r²SCAN single point, 2 runs (8 atoms): 7 s (54 k-points, spin-polarised) and 12 s (210 k-points) on 4 vCPUs.", "r²SCAN relaxation (8 atoms, 54 k-points, 4 steps): 15 s on 4 vCPUs (Intel Xeon).", "r²SCAN single point with band energies, 2 runs (8 atoms, 54 k-points): 8 s (bands at 10 k-points) and 10 s (bands at 114 k-points) on 4 vCPUs (Intel Xeon).", "Together these used 4.3 vCPU-minutes."]}}